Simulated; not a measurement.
{"formula": "SrCu2F8", "space_group": "I422", "property": "Bader charges", "method": {"name": "r²SCAN, with Bader's analysis of the density", "program": "our DFT code", "known_error": "In our tests on over 100 crystals, our DFT code's and VASP's mean charges of an element differed by 0.01 e in the median, and by about 0.3 e at most, in perchlorates, where our DFT code's match a calculation with all the electrons."}, "notes": ["A Bader charge is not an oxidation state: in a salt it's usually smaller, and in an alloy it also counts how the atoms share the space.", "Our own script averages the atoms' charges, and gives any maximum of the density on a bond between two like atoms of a non-metal or metalloid to those atoms.", "The remaining notes are on the crystal's structure and ground state.", "In our tests on oxides and fluorides of Cu or Ag that is beyond divalent, the gap in r²SCAN was typically 45 to 65% narrower than HSE06's, which may itself be too wide."], "caution": "The crystal's structure or ground state is in some doubt; see the notes after the results.", "values": {"mean_charges_e": {"Sr": 1.77, "Cu": 1.6, "F": -0.62}, "mean_basin_volumes_Å3": {"Sr": 16.5, "Cu": 9.1, "F": 15.0}}, "structure": {"cell": {"a": 5.426, "c": 10.891}, "sites": [["Sr", "2a", 0, 0, 0], ["Cu", "4d", 0, 0.5, 0.25], ["F", "16k", 0.1596, 0.3334, 0.8626]], "relaxed_in": "r²SCAN", "starting_structure": "a calculated one, made by putting other elements into a structure from the Materials Project or the Crystallography Open Database and relaxing it with the learned potential PET-OMat"}, "ground_state": {"method": "r²SCAN", "program": "our DFT code", "energy_above_hull_meV_per_atom": 61, "magnetic_order": "none"}, "notes_on_the_results": {"notes": ["The basins leave out 3% of the cell, where the density is under 0.001 electrons per bohr³.", "The remaining notes are on the crystal's structure and ground state.", "Another structure of this formula, one from Alexandria in space group C2, lies 7 meV per atom below the crystal."]}, "run_times": {"this_property": ["Our DFT code, r²SCAN single point with Bader charges (11 atoms, 245 k-points): 14 s on 4 vCPUs (AMD EPYC)."]}}